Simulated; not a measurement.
{"material": "amorphous SiO₂/largely crystalline HfO₂ with an oxide layer of 75% La and 25% Hg", "family": "dipole layers between amorphous silica and largely crystalline hafnia", "design": {"dopant": "La", "codopant": "Hg", "share": 25}, "added_cations_1e14_per_cm2": {"Hg": 1.81, "La": 5.44}, "method": "Learned potentials made this structure. NEP89 quenched the two films, and PET-MAD relaxed them, and then, with every mass set to 25 u, melted the middle of the stack at 5000 K, held it at 3200 K for 4.5 ps, cooled it to 1400 K in 9 ps and then to 100 K, and relaxed it. r²SCAN at 500 eV (PAW, Γ point, dipole correction) then relaxed it for up to 12 steps, towards 0.12 eV/Å. Atoms tagged 0 stayed where the potentials put them, and those tagged 2 moved as one body. The undoped stacks' and crystalline oxides' values were calculated beforehand in the DFT code, with the same PAW files. A threshold shift is the vacuum step of a blank, which is the same stack with a layer of HfO₂, less this stack's.", "check_against_measurements": "This method missed its check: for six elements, differences between mean shifts were 0.32 V off, where 0.25 was allowed and predicting no change gives 0.44. That supports a large change's direction, and not its size. The other quantities are unchecked. No measured shift was compared for Hg.", "limits": "There is no silicon channel, gate metal or fixed charge, and the layer was put at the interface by hand. The potentials have no explicit long-range electrostatics. PET-MAD's energies favour large dipoles more than r²SCAN's do, so it probably exaggerates differences between layers. The slab's free faces can set its gap. The melt's height is fixed by an assumed volume for each oxide, which the added thickness mostly repeats.", "note": "This is one small glass. Its step scatters from glass to glass by 0.6 to 1.2 V, depending on the layer, so only the mean of many is a prediction. A state's shares are as the DFT code divides it among the atoms, and another division would give other shares.", "zero_of_the_shifts": "The blank only adds HfO₂ to HfO₂, which should shift nothing, yet its vacuum step lies 0.26 ± 0.05 V from that of the stack with no layer, for an unknown cause. So the zero of these shifts is unsure by about that much, and those from the blank were mostly more negative than the measured ones.", "threshold_shift_of_all_cells_V": {"mean": -0.756, "standard_error": 0.068, "cells": 102, "mean_from_the_stack_with_no_layer": -0.483}, "r2SCAN": {"vacuum_step_hafnia_less_silica_eV": -1.806, "slab_gap_eV": 1.343, "highest_filled_state_shares": {"Si": 0.01, "O": 0.83, "Hf": 0.02, "La": 0.02, "Hg": 0.12}, "lowest_empty_state_shares": {"Si": 0.0, "O": 0.45, "Hf": 0.02, "La": 0.02, "Hg": 0.5}, "threshold_shift_V": 0.19, "largest_force_left_eV_per_angstrom": 1.669, "dopants": {"Hg": {"effective_coordination_number": 3.25, "oxygen_bond_angstrom": 2.228, "share_of_its_oxygens_on_Si": 0.12, "share_of_its_oxygens_on_Hf": 0.75}, "La": {"effective_coordination_number": 5.3, "oxygen_bond_angstrom": 2.443, "share_of_its_oxygens_on_Si": 0.22, "share_of_its_oxygens_on_Hf": 0.65}}, "Si_O_Si_bridges": 47, "oxygens_on_one_Si": 3, "O_O_bonds": 0}, "structure_from_the_learned_potentials": {"cell_angstrom": [10.5, 10.5, 29.0], "elements": "Si O Si O O O O O O Si O O O O Si Si O Si O Si O O O O Si O Si Si O O Si O O Si Si Si O O O Si O Si O O O Si Si Si Si O O O O O O O O O O O Si Si O O Si O O Si O O O O Hf O O O O O O O O O O O Hf Hf Hf O Hf O O O O O Hf Hf O O Hf O Hf O O O Hf O O O O Hf Hf O O Hf O O O O Hf Hf O O Hf Hf O O Hf O O Hf O O O Hf Hf O O O Hf O Hf O Hf O O La O Hg O La La O O O La O O O La Hg La O O", "tags": "1110101011001010111000011000011000001001101011011110011011100010000111001111212221121112122211122121222212112221222121112112111221111221122122221111111111111111111", "positions_angstrom": [[5.623, 8.041, 11.44], [0.101, 0.932, 10.132], [2.644, 8.266, 11.343], [9.895, 1.526, 5.956], [6.751, 2.466, 12.395], [2.95, 8.216, 5.234], [4.107, 7.956, 12.033], [3.954, 6.67, 8.659], [6.51, 9.363, 11.984], [10.123, 1.111, 11.684], [7.539, 0.433, 5.188], [5.524, 9.154, 5.159], [1.584, 7.048, 11.383], [8.316, 4.594, 7.6], [8.009, 9.424, 11.236], [4.426, 3.384, 8.482], [1.928, 9.428, 12.159], [7.254, 4.472, 8.814], [1.9, 2.8, 10.114], [0.412, 2.685, 6.499], [1.203, 8.597, 7.146], [1.874, 0.763, 8.124], [1.94, 2.366, 6.083], [7.348, 5.872, 9.615], [8.024, 6.224, 11.078], [10.326, 4.081, 5.934], [7.068, 9.426, 5.629], [8.041, 10.284, 8.229], [0.317, 2.795, 8.128], [5.518, 8.349, 9.834], [2.421, 0.423, 12.542], [9.375, 7.399, 7.18], [2.1, 6.208, 6.729], [9.219, 7.242, 5.562], [4.06, 9.236, 5.889], [2.875, 1.327, 6.934], [9.326, 2.506, 11.853], [3.12, 4.274, 8.154], [8.546, 5.795, 5.237], [7.883, 3.21, 11.526], [6.386, 6.678, 11.831], [1.636, 7.568, 5.956], [8.421, 7.879, 11.183], [5.764, 4.244, 8.129], [7.62, 3.297, 9.9], [3.241, 2.678, 11.041], [8.265, 1.59, 6.065], [4.205, 8.239, 8.895], [0.475, 6.663, 10.234], [4.503, 3.046, 10.06], [7.747, 10.116, 9.787], [0.289, 7.352, 5.029], [3.415, 0.221, 5.89], [9.701, 5.876, 10.797], [2.959, 8.752, 9.81], [9.588, 9.929, 7.893], [7.849, 4.796, 12.026], [3.263, 1.069, 11.306], [9.069, 10.378, 12.019], [7.849, 1.303, 7.644], [10.303, 8.498, 7.943], [2.657, 5.803, 8.203], [1.368, 5.826, 9.173], [7.112, 9.356, 7.261], [8.732, 4.411, 6.056], [4.313, 8.902, 7.44], [8.168, 8.371, 5.028], [1.065, 1.794, 9.154], [0.928, 1.151, 12.666], [0.036, 8.043, 9.466], [4.19, 2.051, 7.58], [7.878, 3.098, 5.563], [4.139, 9.899, 18.452], [4.044, 9.586, 16.377], [0.792, 5.977, 20.309], [7.785, 8.546, 19.776], [0.742, 4.309, 23.971], [4.226, 3.207, 20.148], [4.244, 4.31, 23.971], [0.743, 9.558, 23.972], [9.495, 1.9, 21.962], [4.261, 0.671, 20.288], [3.357, 3.564, 12.359], [7.744, 9.557, 23.971], [6.167, 2.702, 16.653], [4.208, 4.683, 18.765], [6.04, 7.479, 19.804], [4.245, 9.558, 23.971], [2.497, 7.332, 19.843], [5.994, 9.875, 22.152], [5.992, 1.902, 21.962], [9.495, 9.875, 22.151], [5.71, 6.089, 18.324], [4.204, 6.002, 20.393], [0.736, 4.703, 18.588], [2.493, 8.408, 23.542], [4.24, 7.118, 23.909], [4.602, 4.042, 16.908], [9.495, 3.158, 23.544], [9.889, 0.89, 18.077], [4.244, 5.743, 22.441], [7.746, 4.309, 23.972], [7.746, 7.116, 23.912], [4.245, 1.868, 23.918], [9.482, 7.437, 19.771], [2.494, 4.627, 22.153], [4.227, 8.5, 20.03], [2.488, 3.45, 18.274], [9.495, 4.622, 22.149], [5.994, 3.158, 23.545], [9.495, 8.407, 23.543], [7.746, 1.157, 20.225], [0.744, 7.116, 23.916], [4.245, 0.496, 22.446], [2.488, 7.154, 21.958], [9.849, 8.693, 18.065], [0.745, 1.867, 23.917], [2.555, 5.934, 18.349], [7.739, 5.297, 17.997], [0.806, 9.874, 18.736], [2.496, 1.905, 21.963], [9.284, 3.521, 18.478], [9.59, 1.994, 19.755], [2.494, 3.16, 23.546], [2.442, 0.717, 18.392], [0.735, 8.516, 20.229], [2.485, 2.116, 19.821], [5.995, 4.626, 22.153], [5.995, 7.151, 21.96], [5.887, 1.97, 19.827], [7.715, 6.004, 20.18], [0.749, 3.221, 20.064], [6.437, 3.554, 18.718], [7.745, 0.493, 22.444], [0.744, 5.745, 22.442], [0.714, 0.707, 20.339], [5.799, 8.756, 18.121], [7.744, 1.866, 23.914], [0.746, 0.495, 22.445], [9.641, 6.041, 18.325], [7.746, 5.742, 22.442], [9.497, 7.151, 21.96], [5.994, 8.408, 23.541], [2.495, 9.879, 22.154], [7.564, 6.954, 16.887], [2.738, 3.842, 15.621], [3.489, 0.396, 13.72], [0.62, 6.802, 14.725], [5.527, 1.112, 18.014], [5.399, 7.365, 16.054], [9.676, 2.579, 16.227], [2.405, 8.697, 18.287], [7.539, 1.29, 15.984], [6.641, 9.141, 15.228], [5.39, 4.451, 13.126], [7.606, 4.084, 16.338], [5.172, 2.533, 14.906], [4.401, 5.628, 14.679], [7.824, 9.546, 17.286], [2.505, 0.322, 15.824], [5.934, 0.465, 14.085], [1.279, 1.914, 15.534], [0.645, 4.379, 16.552]]}, "structure_after_r2SCAN": {"cell_angstrom": [10.5, 10.5, 29.0], "elements": "Si O Si O O O O O O Si O O O O Si Si O Si O Si O O O O Si O Si Si O O Si O O Si Si Si O O O Si O Si O O O Si Si Si Si O O O O O O O O O O O Si Si O O Si O O Si O O O O Hf O O O O O O O O O O O Hf Hf Hf O Hf O O O O O Hf Hf O O Hf O Hf O O O Hf O O O O Hf Hf O O Hf O O O O Hf Hf O O Hf Hf O O Hf O O Hf O O O Hf Hf O O O Hf O Hf O Hf O O La O Hg O La La O O O La O O O La Hg La O O", "tags": "1110101011001010111000011000011000001001101011011110011011100010000111001111212221121112122211122121222212112221222121112112111221111221122122221111111111111111111", "positions_angstrom": [[5.581, 8.192, 11.403], [0.011, 0.974, 10.103], [2.61, 8.377, 11.277], [9.895, 1.526, 5.956], [6.611, 2.744, 12.403], [2.95, 8.216, 5.234], [4.069, 8.115, 12.013], [3.954, 6.67, 8.659], [6.454, 9.493, 11.978], [10.014, 1.214, 11.626], [7.539, 0.433, 5.188], [5.524, 9.154, 5.159], [1.614, 7.109, 11.364], [8.316, 4.594, 7.6], [7.965, 9.511, 11.251], [4.426, 3.384, 8.482], [1.857, 9.546, 12.058], [7.237, 4.544, 8.79], [1.872, 2.76, 10.122], [0.412, 2.685, 6.499], [1.203, 8.597, 7.146], [1.874, 0.763, 8.124], [1.94, 2.366, 6.083], [7.346, 5.952, 9.603], [8.038, 6.334, 11.047], [10.326, 4.081, 5.934], [7.068, 9.426, 5.629], [8.041, 10.284, 8.229], [0.317, 2.795, 8.128], [5.5, 8.423, 9.805], [2.284, 0.53, 12.522], [9.375, 7.399, 7.18], [2.1, 6.208, 6.729], [9.219, 7.242, 5.562], [4.06, 9.236, 5.889], [2.875, 1.327, 6.934], [9.208, 2.604, 11.833], [3.12, 4.274, 8.154], [8.546, 5.795, 5.237], [7.807, 3.391, 11.527], [6.318, 6.809, 11.802], [1.636, 7.568, 5.956], [8.401, 7.97, 11.244], [5.764, 4.244, 8.129], [7.56, 3.401, 9.924], [3.208, 2.795, 11.034], [8.265, 1.59, 6.065], [4.191, 8.244, 8.871], [0.492, 6.694, 10.221], [4.494, 3.076, 10.071], [7.732, 10.156, 9.792], [0.289, 7.352, 5.029], [3.415, 0.221, 5.89], [9.703, 5.958, 10.827], [2.937, 8.81, 9.748], [9.588, 9.929, 7.893], [7.835, 4.96, 12.059], [3.337, 1.206, 11.457], [8.996, 10.486, 12.049], [7.849, 1.303, 7.644], [10.303, 8.498, 7.943], [2.657, 5.803, 8.203], [1.38, 5.837, 9.187], [7.112, 9.356, 7.261], [8.732, 4.411, 6.056], [4.313, 8.902, 7.44], [8.168, 8.371, 5.028], [1.042, 1.782, 9.13], [0.824, 1.269, 12.598], [0.032, 8.069, 9.477], [4.19, 2.051, 7.58], [7.878, 3.098, 5.563], [3.592, 10.73, 18.369], [3.464, 10.471, 16.319], [0.26, 6.844, 20.084], [7.219, 9.341, 19.546], [0.158, 5.194, 23.777], [3.619, 4.068, 19.883], [3.66, 5.194, 23.777], [0.159, 10.443, 23.778], [8.911, 2.784, 21.768], [3.657, 1.559, 20.068], [3.249, 3.841, 12.254], [7.159, 10.442, 23.777], [5.623, 3.411, 16.474], [3.589, 5.521, 18.528], [5.424, 8.274, 19.629], [3.661, 10.442, 23.778], [1.918, 8.202, 19.677], [5.41, 10.76, 21.958], [5.408, 2.786, 21.768], [8.911, 10.759, 21.957], [5.189, 6.905, 18.034], [3.679, 6.865, 20.125], [0.189, 5.586, 18.466], [1.909, 9.292, 23.348], [3.656, 8.002, 23.715], [4.023, 4.718, 16.72], [8.91, 4.043, 23.35], [9.301, 1.72, 17.879], [3.66, 6.627, 22.247], [7.162, 5.193, 23.778], [7.162, 8.001, 23.718], [3.661, 2.752, 23.725], [8.883, 8.271, 19.636], [1.909, 5.511, 21.959], [3.656, 9.374, 19.902], [1.826, 4.33, 18.045], [8.91, 5.507, 21.955], [5.41, 4.042, 23.351], [8.91, 9.291, 23.349], [7.173, 1.999, 19.979], [0.16, 8.001, 23.722], [3.661, 1.38, 22.252], [1.904, 8.038, 21.764], [9.304, 9.451, 17.768], [0.16, 2.752, 23.724], [1.982, 6.811, 18.126], [7.137, 5.912, 17.978], [0.205, 10.705, 18.534], [1.912, 2.79, 21.77], [8.718, 4.333, 18.28], [9.02, 2.827, 19.603], [1.91, 4.044, 23.352], [1.853, 1.554, 18.174], [0.113, 9.391, 20.017], [1.882, 2.982, 19.632], [5.411, 5.51, 21.96], [5.411, 8.035, 21.766], [5.304, 2.815, 19.689], [7.082, 6.815, 19.993], [0.158, 4.099, 19.88], [5.901, 4.361, 18.569], [7.161, 1.377, 22.25], [0.159, 6.629, 22.248], [0.138, 1.573, 20.11], [5.209, 9.517, 17.944], [7.16, 2.751, 23.72], [0.161, 1.38, 22.251], [8.991, 6.801, 18.284], [7.162, 6.626, 22.248], [8.913, 8.035, 21.766], [5.41, 9.292, 23.348], [1.911, 10.763, 21.961], [6.983, 7.562, 16.567], [2.226, 4.928, 15.325], [3.211, 0.49, 13.817], [-1.327, 7.452, 16.013], [5.086, 1.868, 17.862], [4.68, 8.273, 15.855], [9.135, 3.4, 16.069], [1.824, 9.549, 18.135], [7.088, 2.067, 15.813], [6.102, 9.888, 15.199], [5.177, 4.93, 13.031], [7.064, 4.784, 16.211], [4.768, 3.207, 14.689], [3.934, 6.275, 14.433], [7.183, 10.592, 17.276], [2.091, 1.422, 15.727], [5.597, 1.151, 13.791], [0.823, 2.967, 15.291], [-0.028, 5.627, 16.241]]}, "run_times": ["melt and quench of 2 cells with the learned potential PET-MAD, 64 runs (163 atoms): 2,840 to 6,545 s each on 4 vCPUs (AMD EPYC, Intel Xeon).", "r²SCAN relaxation, 112 runs (163 atoms): 130 to 1,193 s each on 16 vCPUs (AMD EPYC, Intel Xeon).", "HSE06 single point, 4 runs (163 atoms): 837 to 1,008 s each on 16 vCPUs (Intel Xeon)."]}